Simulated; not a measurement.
{"material": "amorphous Si₈₆Al₁₄ oxynitride with 81% N", "family": "silicate glasses and oxynitrides", "design": {"base": "Si", "second": "Al", "second_percent": 14, "third": null, "third_percent": 0, "fourth": null, "fourth_percent": 0, "nitrogen": 81}, "nominal_atomic_percent": {"Al": 5.9, "N": 46.88, "O": 11.0, "Si": 36.23}, "method": "One cell of this glass, which learned potentials quenched from the melt and DFT then relaxed. One cell's values scatter about the glass's. Springs kept the hot anions from pairing. So fast a quench leaves more disorder than a real glass has, and the composition may really crystallise or unmix. VASP then calculated the cells in r²SCAN+rVV10 at one k-point, without spin. A cell counts as relaxed if no force is over 0.15 eV/Å. A learned potential proposes how the ions follow a strain or a field, and directions in which it slides are pinned. That can leave one cell's modulus a fifth too high. The moduli are Voigt's averages, an upper bound. Neighbours are counted within 1.32 times the cation's usual distance to its three nearest anions, and their means are over the cations. The mean bond length averages each kind of bond's median. The formation energy is from the elements' crystals and molecules, whose runs had their own cutoff and k-meshes, with no correction. The electrons' responses are plain r²SCAN's. The spectrum is of independent electrons on a finer mesh, with the empty bands raised by HSE06's shift. Tauc's line is fitted where α is 30,000 to 200,000 per cm, and no gap is given where it ends well below the cells' lowest transitions. The index is at 633 nm, from ε∞ in a finite field, with that spectrum's dispersion.", "check_against_measurements": {"summary": "Against measurements on dense films and bulk glasses of oxides and oxynitrides, this method's mean error, and its root-mean-square error in a change, were: density 1% low and 5% (45 cases); Young's modulus 18% low and 21% (29 cases); index 1% high and 3% (34 cases); dielectric constant κ 3% low and 37% (76 cases); Tauc gap 13% low and 23% (31 cases, and 1 with no value). Over amorphous materials of all sorts, they were 1% high and 2% for 50 bond lengths, and 1% high and 13% for 53 coordination numbers. No formation energy or thermal conductivity was compared.", "properties": {"density": {"bar": "met", "least_change_taken_as_resolved": "12%"}, "Young's modulus": {"bar": "missed, with an error in a change of 21% (23% among films), against a bar of 11% and 64% for predicting no change", "least_change_taken_as_resolved": "26%"}, "refractive index": {"bar": "missed, with an error in a change of 4.1% among films, against a bar of 3.5% and 19% for predicting no change", "least_change_taken_as_resolved": "7%"}, "dielectric constant κ": {"bar": "missed, with an error in a change of 37% (45% among films), against a bar of 15% and 90% for predicting no change", "least_change_taken_as_resolved": "57%"}, "Tauc gap": {"bar": "missed, with an error in a change of 23%, against a bar of 9% and 39% for predicting no change", "least_change_taken_as_resolved": "26%"}, "mean bond length": {"bar": "missed, with an error in a change of 2.7% among films, against a bar of 2% and 22% for predicting no change", "least_change_taken_as_resolved": "4%"}, "mean coordination number": {"bar": "missed, with an error in a change of 13% (15% among films), against a bar of 10% and 69% for predicting no change", "least_change_taken_as_resolved": "17%"}}}, "atoms_in_the_cell": {"Al": 6, "N": 48, "O": 11, "Si": 37}, "density_g_per_cm3": 2.959, "youngs_modulus_gpa": 212.94, "mean_coordination": 3.953, "mean_bond_length_angstrom": 1.739, "formation_energy_ev_per_atom": -1.402, "static_dielectric_constant": 7.942, "refractive_index": 1.951, "tauc_gap_ev": 4.634, "bulk_modulus_gpa": 138.632, "shear_modulus_gpa": 85.587, "electronic_dielectric_constant": 3.708, "hse06_gap_between_levels_at_gamma_ev": 4.196, "failures": [], "structure_from_the_learned_potential": {"cubic_cell_side_angstrom": 10.502, "positions_angstrom": {"Al": [[8.043, 7.161, 4.382], [5.342, 9.842, 9.79], [7.508, 8.457, 7.211], [10.104, 8.077, 6.665], [1.227, 1.952, 7.041], [4.041, 4.123, 2.069]], "N": [[5.991, 8.438, 8.472], [5.851, 1.045, 10.127], [5.349, 1.586, 5.335], [1.739, 3.124, 8.609], [3.255, 1.95, 10.21], [4.698, 9.668, 6.246], [3.245, 7.684, 7.431], [5.27, 3.51, 0.82], [1.437, 2.789, 5.387], [8.125, 3.785, 1.008], [9.696, 7.142, 5.195], [8.078, 6.925, 8.288], [6.519, 3.185, 3.485], [5.16, 9.661, 3.561], [7.013, 3.408, 9.114], [2.959, 1.23, 7.223], [9.079, 9.423, 7.186], [10.078, 1.525, 7.758], [1.99, 8.262, 10.352], [0.544, 7.468, 2.679], [8.55, 0.956, 10.124], [4.605, 1.316, 2.277], [7.061, 8.36, 5.398], [2.232, 9.769, 2.587], [6.716, 5.972, 0.041], [2.319, 4.069, 1.3], [3.626, 3.293, 3.707], [8.459, 1.362, 2.48], [7.231, 1.016, 7.679], [0.17, 2.57, 0.096], [2.428, 5.557, 8.756], [10.271, 10.078, 1.428], [1.141, 5.147, 3.986], [9.85, 7.665, 0.04], [4.721, 9.28, 0.888], [8.451, 6.849, 2.413], [10.063, 5.017, 9.313], [3.057, 0.718, 4.527], [1.904, 7.676, 4.789], [3.071, 5.309, 6.101], [5.515, 5.649, 7.947], [8.286, 1.139, 5.477], [4.545, 7.303, 4.819], [6.944, 3.504, 6.327], [4.436, 3.472, 7.902], [10.361, 5.153, 1.449], [6.058, 7.573, 2.492], [3.299, 7.33, 2.259]], "O": [[7.358, 9.696, 1.47], [10.398, 0.428, 4.038], [0.487, 10.335, 9.518], [0.279, 7.284, 8.069], [1.452, 1.803, 2.698], [0.569, 4.792, 6.758], [8.866, 3.262, 3.948], [3.891, 9.856, 8.85], [5.031, 5.368, 2.716], [4.047, 7.104, 9.992], [7.386, 5.572, 4.611]], "Si": [[0.454, 9.073, 0.062], [3.809, 5.092, 7.706], [6.828, 1.763, 6.175], [5.91, 9.218, 2.09], [0.995, 4.696, 8.343], [9.74, 4.063, 0.252], [8.627, 0.224, 1.209], [6.651, 4.18, 0.118], [5.489, 8.766, 5.016], [4.669, 6.838, 3.181], [1.65, 4.457, 5.538], [2.351, 2.211, 4.08], [10.131, 1.246, 9.467], [7.348, 4.033, 4.769], [1.198, 4.762, 2.332], [9.1, 1.417, 4.069], [4.42, 8.891, 7.707], [2.646, 7.221, 9.042], [3.333, 2.31, 8.47], [0.809, 0.267, 2.639], [6.101, 4.008, 7.768], [8.843, 0.551, 7.041], [6.472, 6.756, 8.892], [1.886, 2.951, 10.486], [5.045, 2.324, 3.759], [9.913, 6.849, 1.572], [3.166, 7.013, 5.79], [9.578, 6.72, 9.067], [3.759, 0.043, 3.105], [3.978, 0.699, 5.965], [4.763, 1.882, 0.624], [3.516, 8.091, 0.702], [7.166, 1.638, 9.275], [2.063, 8.143, 3.084], [0.5, 6.782, 4.277], [7.052, 6.624, 1.573], [7.894, 2.958, 2.481]]}}, "structure_relaxed_by_dft": {"cubic_cell_side_angstrom": 10.477, "positions_angstrom": {"Al": [[8.005, 7.114, 4.403], [5.316, 9.8, 9.766], [7.491, 8.438, 7.209], [10.101, 8.027, 6.676], [1.222, 1.96, 7.002], [4.095, 4.168, 2.009]], "N": [[5.965, 8.418, 8.465], [5.84, 1.023, 10.085], [5.333, 1.595, 5.316], [1.733, 3.117, 8.569], [3.255, 1.947, 10.176], [4.657, 9.64, 6.216], [3.234, 7.654, 7.42], [5.291, 3.484, 0.797], [1.435, 2.797, 5.348], [8.125, 3.772, 0.992], [9.648, 7.073, 5.232], [8.056, 6.911, 8.281], [6.514, 3.194, 3.481], [5.155, 9.675, 3.565], [7.019, 3.375, 9.071], [2.939, 1.223, 7.18], [9.082, 9.383, 7.177], [10.06, 1.517, 7.731], [1.963, 8.215, 10.345], [0.481, 7.455, 2.698], [8.549, 0.959, 10.096], [4.603, 1.328, 2.262], [7.04, 8.343, 5.404], [2.228, 9.732, 2.581], [6.677, 5.934, 0.059], [2.362, 4.116, 1.258], [3.646, 3.36, 3.65], [8.472, 1.389, 2.476], [7.214, 0.976, 7.649], [0.202, 2.562, 0.092], [2.424, 5.526, 8.744], [10.247, 10.053, 1.441], [1.147, 5.145, 3.968], [9.782, 7.636, 0.081], [4.674, 9.276, 0.901], [8.337, 6.676, 2.472], [10.031, 4.994, 9.291], [3.057, 0.766, 4.477], [1.878, 7.66, 4.79], [3.06, 5.293, 6.092], [5.509, 5.625, 7.933], [8.278, 1.126, 5.454], [4.533, 7.269, 4.798], [6.956, 3.472, 6.323], [4.434, 3.446, 7.88], [10.347, 5.146, 1.446], [6.039, 7.636, 2.491], [3.262, 7.25, 2.26]], "O": [[7.342, 9.717, 1.455], [10.407, 0.459, 4.033], [0.494, 10.293, 9.511], [0.303, 7.265, 8.099], [1.473, 1.817, 2.647], [0.556, 4.794, 6.733], [8.851, 3.286, 3.962], [3.861, 9.848, 8.827], [5.253, 5.449, 2.518], [4.033, 7.084, 9.975], [7.262, 5.573, 4.681]], "Si": [[0.427, 9.028, 0.079], [3.806, 5.068, 7.694], [6.818, 1.742, 6.152], [5.9, 9.245, 2.082], [0.98, 4.69, 8.317], [9.741, 4.044, 0.259], [8.622, 0.244, 1.206], [6.662, 4.159, 0.081], [5.481, 8.751, 4.999], [4.68, 6.869, 3.16], [1.64, 4.46, 5.516], [2.358, 2.255, 4.031], [10.132, 1.242, 9.44], [7.337, 4.03, 4.777], [1.24, 4.818, 2.299], [9.104, 1.441, 4.066], [4.391, 8.875, 7.686], [2.617, 7.191, 9.025], [3.322, 2.287, 8.435], [0.819, 0.279, 2.626], [6.095, 3.986, 7.743], [8.832, 0.53, 7.018], [6.455, 6.726, 8.901], [1.907, 2.969, 10.454], [5.039, 2.34, 3.745], [9.789, 6.808, 1.62], [3.151, 6.994, 5.779], [9.545, 6.699, 9.076], [3.754, 0.048, 3.074], [3.96, 0.703, 5.926], [4.761, 1.87, 0.605], [3.492, 8.063, 0.709], [7.161, 1.614, 9.241], [2.023, 8.109, 3.081], [0.467, 6.756, 4.29], [6.854, 6.412, 1.714], [7.885, 2.976, 2.475]]}}, "run_times": ["melt and quench on the learned potential PET-MAD-S 1.6 (with VASP's single points, to correct its pressure), 6 runs (100 to 102 atoms): 3,208 to 9,278 s each on 4 vCPUs (AMD EPYC, Intel Xeon).", "r²SCAN+rVV10 relaxation in VASP, 6 runs (100 to 102 atoms): 159 to 345 s each on 16 vCPUs (AMD EPYC, Intel Xeon).", "r²SCAN response to a field in VASP, 4 runs (100 to 102 atoms): 325 to 932 s each on 16 vCPUs (AMD EPYC, Intel Xeon).", "r²SCAN+rVV10 force constants in VASP, 4 runs (100 to 102 atoms): 298 to 565 s each on 16 vCPUs (AMD EPYC, Intel Xeon).", "r²SCAN+rVV10 elastic constants in VASP, 6 runs (100 to 102 atoms): 442 to 2,869 s each on 16 vCPUs (AMD EPYC, Intel Xeon).", "HSE06 levels in VASP, 4 runs (100 to 102 atoms): 81 to 177 s each on 16 vCPUs (AMD EPYC, Intel Xeon).", "r²SCAN optical spectrum in VASP, 4 runs (100 to 102 atoms): 321 to 659 s each on 16 vCPUs (AMD EPYC, Intel Xeon)."]}